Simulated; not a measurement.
{"material": "rutile TiO₂ with 4 Ge for Ti in 8 formula units, with its cations in a quasi-random order, stress-free", "wanted": "its energy against competing phases", "series": ["rutile TiO₂ with 4 M for Ti in 8 formula units, with its cations in a quasi-random order, stress-free: M changes", "rutile TiO₂ with n times 1 Ge for Ti, with its cations in a quasi-random order, stress-free: the share changes"], "method": "Plane-wave PAW DFT in VASP 6.6.1 (a patched build, r10), at 0 K and without spin, in a neutral periodic cell, Ti₄Ge₄O₁₆. It has a cutoff of 600 eV, mostly the GW potentials, a correction for Pulay stress, and 16 k-points, moved a quarter of a step off Γ. Its cations' order is the one in that cell whose pair correlations are nearest to a random alloy's. The learned potential PET-MAD searched for distortions from 34 shaken starts, and PBEsol relaxed its lowest minimum. As the cell repeats, its added Ge atoms form an endless network of sites under 4.7 Å apart. Each functional relaxed the atoms and the lattice itself, and went on downhill wherever a vibration at Γ was unstable, alone or with a strain, whose stiffness was taken from the learned potential. So only distortions with this cell's period were tried. Each other phase has its own search and relaxations, in a cell and on a k-mesh of its own. The α-PbO₂-type and brookite cells had no test of their vibrations in DFT. HSE06's energies are for the r²SCAN+rVV10 structures, as PBEsol's on a fine k-mesh plus the hybrid's change from it on a coarse one.", "definitions": "A formula unit is that of the undoped host, TiO₂, with its share of any added or missing atoms. Energies have no zero-point or thermal part, and no surfaces. A cell's framework is the bonds of the cations on Ti's sites, up to 1.3 times each one's mean length. The cell counts as its phase while it keeps most of the ideal framework's bonds, gains few others, and keeps roughly its shape, so it may be tilted, distorted, or rebuilt around a dopant. Coordinations are Hoppe's effective ones. Other compounds of these elements, which weren't tried, may lie lower.", "known_errors": ["Against measurements, where the first method is judged by marks that were set beforehand.", "The enthalpy from undoped rutile to anatase, brookite and α-PbO₂-type TiO₂, in r²SCAN+rVV10, PBEsol, the LDA and HSE06: 3 changes are off by 169%, 287%, 240% and 305% of their mean size (mark 50%); the sign is right in 0, 0, 0 and 0 of 3 (mark 100%). That misses.", "No energy of splitting has a check against measurements.", "Every method here puts undoped anatase, brookite and α-PbO₂-type TiO₂ below rutile, though all three are measured to lie above it.", "In four cases, finer k-meshes moved these energies by up to 1.5 meV per formula unit (6% of that difference), and HSE06's by up to 4 meV (1% of that one).", "A doped cell is one arrangement, and not an average over them. So the arrangement, and the cell's shape, can decide the sign of a change, and of a trend with the share.", "The learned potential slightly favours polar forms. Of the first 135 cells that were searched again from another seed, two ended lower, by 1 and 4 meV per formula unit. "], "a_formula_unit_could_split_into": {"rutile TiO₂": 0.5, "rutile GeO₂": 0.5}, "the anatase phase's energy over the rutile one's, in meV per formula unit": {"r²SCAN+rVV10": 116.5, "PBEsol": 49.0, "LDA": 85.2, "HSE06": 28.6, "methods_agree_on_the_sign": "yes"}, "the α-PbO₂-type phase's energy over the rutile one's, in meV per formula unit": {"r²SCAN+rVV10": 10.1, "PBEsol": 10.3, "LDA": 0.2, "HSE06": 29.4, "methods_agree_on_the_sign": "too close to tell"}, "the brookite phase's energy over the rutile one's, in meV per formula unit": {"r²SCAN+rVV10": 62.6, "PBEsol": 35.2, "LDA": 47.4, "HSE06": 38.2, "methods_agree_on_the_sign": "yes"}, "its energy over the compounds into which it could split, in meV per formula unit": {"r²SCAN+rVV10": 71.1, "PBEsol": 62.2, "LDA": 68.6, "HSE06": 72.5, "methods_agree_on_the_sign": "yes"}, "changes": {"from": "rutile TiO₂, stress-free", "the anatase phase's energy over the rutile one's, in meV per formula unit": {"r²SCAN+rVV10": 120.8, "PBEsol": 111.8, "LDA": 119.8, "HSE06": 119.9, "methods_agree_on_the_sign": "yes"}, "the α-PbO₂-type phase's energy over the rutile one's, in meV per formula unit": {"r²SCAN+rVV10": 36.7, "PBEsol": 32.7, "LDA": 28.7, "HSE06": 35.6, "methods_agree_on_the_sign": "yes"}, "the brookite phase's energy over the rutile one's, in meV per formula unit": {"r²SCAN+rVV10": 78.3, "PBEsol": 76.5, "LDA": 78.8, "HSE06": 79.0, "methods_agree_on_the_sign": "yes"}}, "each_phase_in_r²SCAN+rVV10": {"rutile": {"space_group": "Cm", "a_b_c_A": [4.498, 4.498, 2.918], "volume_per_formula_unit_A3": 29.52, "mean_bond_A_and_coordination": {"Ti": [1.944, 6.0], "Ge": [1.9, 6.0]}, "framework's_bonds": {"ideal": 48, "lost": 0, "new": 0}, "largest_shift_from_an_ideal_site_A": 0.08, "HSE06_gap_eV": 3.25}, "anatase": {"space_group": "P222_1", "a_b_c_A": [3.724, 3.724, 9.403], "volume_per_formula_unit_A3": 32.61, "mean_bond_A_and_coordination": {"Ge": [1.892, 6.0], "Ti": [1.94, 6.0]}, "framework's_bonds": {"ideal": 48, "lost": 0, "new": 0}, "largest_shift_from_an_ideal_site_A": 0.11, "HSE06_gap_eV": 3.87}, "α-PbO₂-type": {"space_group": "P1", "a_b_c_A": [4.439, 5.401, 4.824], "volume_per_formula_unit_A3": 28.91, "mean_bond_A_and_coordination": {"Ti": [1.942, 5.7], "Ge": [1.897, 5.9]}, "framework's_bonds": {"ideal": 48, "lost": 0, "new": 0}, "largest_shift_from_an_ideal_site_A": 0.11, "HSE06_gap_eV": 4.06}, "brookite": {"space_group": "P1", "a_b_c_A": [8.992, 5.349, 5.074], "volume_per_formula_unit_A3": 30.5, "mean_bond_A_and_coordination": {"Ge": [1.893, 6.0], "Ti": [1.942, 5.9]}, "framework's_bonds": {"ideal": 48, "lost": 0, "new": 0}, "largest_shift_from_an_ideal_site_A": 0.11, "HSE06_gap_eV": 4.24}, "rutile TiO₂": {"space_group": "P4_2/mnm", "a_b_c_A": [4.584, 4.584, 2.951], "volume_per_formula_unit_A3": 31.0, "mean_bond_A_and_coordination": {"Ti": [1.954, 6.0]}, "framework's_bonds": {"ideal": 48, "lost": 0, "new": 0}, "largest_shift_from_an_ideal_site_A": 0.0, "HSE06_gap_eV": 3.4}, "rutile GeO₂": {"space_group": "P4_2/mnm", "a_b_c_A": [4.404, 4.404, 2.875], "volume_per_formula_unit_A3": 27.87, "mean_bond_A_and_coordination": {"Ge": [1.887, 6.0]}, "framework's_bonds": {"ideal": 48, "lost": 0, "new": 0}, "largest_shift_from_an_ideal_site_A": 0.0, "HSE06_gap_eV": 3.77}}, "run_times": ["a search with the learned potential PET-MAD, 6 runs (24 atoms): 44 to 80 s each on 16 vCPUs (AMD EPYC, Intel Xeon).", "PBEsol relaxation in VASP, 15 runs (24 atoms): 50 to 577 s each on 16 vCPUs (AMD EPYC, Intel Xeon).", "PBEsol forces on displaced atoms in VASP, 24 runs (24 atoms): 512 to 1,328 s each on 16 vCPUs (AMD EPYC, Intel Xeon).", "r²SCAN+rVV10 relaxation in VASP, 9 runs (24 atoms): 345 to 1,492 s each on 16 vCPUs (AMD EPYC, Intel Xeon).", "PBEsol permittivity and Born charges by perturbation theory in VASP, 5 runs (24 atoms): 786 to 1,523 s each on 16 vCPUs (AMD EPYC, Intel Xeon).", "r²SCAN+rVV10 forces on displaced atoms in VASP, 14 runs (24 atoms): 428 to 1,113 s each on 16 vCPUs (AMD EPYC, Intel Xeon).", "r²SCAN+rVV10 forces on a crystal that slides across the grid in VASP, 6 runs (24 atoms): 154 to 955 s each on 16 vCPUs (Intel Xeon).", "r²SCAN+rVV10 relaxation under constant forces in VASP, 4 runs (24 atoms): 1,240 to 1,359 s each on 16 vCPUs (AMD EPYC, Intel Xeon).", "r²SCAN+rVV10 levels on a fine mesh in VASP (24 atoms): 461 s on 16 vCPUs (AMD EPYC).", "PBEsol relaxation under constant forces in VASP, 2 runs (24 atoms): 296 to 415 s each on 16 vCPUs (AMD EPYC).", "PBEsol levels on a fine mesh in VASP, 7 runs (24 atoms): 126 to 439 s each on 16 vCPUs (AMD EPYC, Intel Xeon).", "LDA relaxation in VASP, 6 runs (24 atoms): 59 to 877 s each on 16 vCPUs (AMD EPYC).", "LDA forces on displaced atoms in VASP, 4 runs (24 atoms): 286 to 860 s each on 16 vCPUs (AMD EPYC, Intel Xeon).", "LDA permittivity and Born charges by perturbation theory in VASP (24 atoms): 955 s on 16 vCPUs (Intel Xeon).", "LDA relaxation under constant forces in VASP, 2 runs (24 atoms): 354 to 546 s each on 16 vCPUs (AMD EPYC, Intel Xeon).", "LDA levels on a fine mesh in VASP (24 atoms): 236 s on 16 vCPUs (AMD EPYC).", "HSE06 single point in VASP, 6 runs (24 atoms): 519 to 825 s each on 32 vCPUs (AMD EPYC, Intel Xeon).", "dielectric-dependent hybrid single point in VASP (24 atoms): 6,554 s on 32 vCPUs (Intel Xeon)."]}